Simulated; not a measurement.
{"formula": "Mg(ClO4)2·4H2O", "space_group": "C2/m", "property": "orbital make-up of the electronic states", "method": {"name": "r²SCAN+rVV10, with Löwdin's projections of the states", "program": "our DFT code", "known_error": "In our tests on 61 crystals, our DFT code and VASP agreed within 0.05 eV on a centre and 1 point on a share nine times in ten, but another choice of orbitals often changes a share by 10 to 60% of itself, and typically moves a centre by 0.1 eV, or by 0.3 for an early metal's d and 0.7 for a metal's p."}, "notes": ["Our DFT code projects the states on free atoms' orbitals, made orthogonal by Löwdin's method, and our own script averages over energy, so counts and shares are approximate.", "A shell's centre is the mean energy of the middle 80% of its filled states, over all its element's atoms, and its marks are the means around their 10% and 90% points. Its count includes its share of the bonds, so a formally empty shell has one too.", "What a shell has below the lowest energy that is counted, as in the 2s bands of N, O and F, is left out, so its count can be short.", "Energies are from the valence-band top, and states are counted down to −12 eV. A shell may have gaps between its marks, so its centre is a mean and needn't be a level. Weight in a distant band can pull a mark far out, and the centre too.", "The shares of the highest filled and the lowest empty state are means over any states that are degenerate with them. Those within 0.3 eV can differ, since a flatter band nearby can outweigh that state.", "The remaining notes are on the crystal's structure and ground state.", "In a crystal of molecules, the gap in r²SCAN+rVV10 was typically 35 to 45% narrower than by G₀W₀ in our tests."], "caution": "Some of these results are doubtful; see the notes after them.", "values": {"filled_shells": {"H 1s": {"electrons_per_atom": 0.3, "centre_eV": -6.61, "lower_mark_eV": -8.1, "upper_mark_eV": -4.1}, "Cl 3p": {"electrons_per_atom": 1.4, "centre_eV": -7.24, "lower_mark_eV": -7.7, "upper_mark_eV": -4.9}, "O 2p": {"electrons_per_atom": 4.9, "centre_eV": -2.89, "lower_mark_eV": -7.2, "upper_mark_eV": -0.3}}, "shares_within_0.3_eV_of_the_valence_band_top_percent": {"O 2p": 99, "the rest": 1}, "shares_within_0.3_eV_of_the_conduction_band_bottom_percent": {"H 1s": 33, "O 2p": 12, "the rest": 54}, "shares_of_the_highest_filled_state_percent": {"O 2p": 99}, "shares_of_the_lowest_empty_state_percent": {"H 1s": 34, "O 2p": 11, "the rest": 56}}, "structure": {"cell": {"a": 10.872, "b": 7.788, "c": 6.059, "beta": 112.23}, "sites": [["Mg", "2a", 0, 0, 0], ["H", "8j", 0.0483, 0.3303, 0.1342], ["H", "8j", 0.1513, 0.1, 0.7568], ["Cl", "4i", 0.3013, 0, 0.4049], ["O", "4g", 0, 0.2567, 0], ["O", "4i", 0.1268, 0, 0.8252], ["O", "4i", 0.1568, 0, 0.3382], ["O", "4i", 0.3588, 0, 0.6654], ["O", "8j", 0.1587, 0.3483, 0.6836]], "relaxed_in": "r²SCAN+rVV10", "starting_structure": "a measured one from the Crystallography Open Database"}, "ground_state": {"method": "r²SCAN+rVV10", "program": "our DFT code", "energy_above_hull_meV_per_atom": 36, "magnetic_order": "none"}, "notes_on_the_results": {"notes": ["The rest of the states lies in shells that aren't named, such as most elements' outer s, or in no orbital, as between the atoms. At the conduction-band bottom it is so large that the named shells are a poor description. Most metals' empty p shells aren't projected on, so their neighbours' counts and shares take in part of that weight.", "The remaining notes are on the crystal's structure and ground state.", "Its volume ends 6% smaller than in the measured structure from which it began. The calculation leaves out thermal and zero-point expansion."]}, "run_times": {"this_property": ["Our DFT code, r²SCAN+rVV10 single point with density of states (23 atoms, 80 k-points, 810-point k-mesh for the density of states): 27 s on 16 vCPUs (AMD EPYC)."]}}